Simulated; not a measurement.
{"formula": "NbI5", "space_group": "P-1", "property": "relaxed structure and ground state", "method": {"name": "rVV10", "program": "VASP 6.6.1", "in_general": "The crystal is relaxed with density functional theory in VASP, a plane-wave PAW code, using rVV10, a nonlocal van der Waals functional, with spin. DFT starts from a learned potential's guess (PET-MAD or PET-OMat) where that lies near the starting structure, and from the starting structure too where the guess goes far. A few collinear magnetic orders are tried wherever a moment survives, and the relaxation keeps the starting symmetry unless such an order lowers it. All this is at 0 K, for perfectly ordered crystals, without zero-point energy, spin–orbit coupling or a Hubbard U. VASP gives the energies, forces and stresses, and our own optimiser moves the atoms and the cell, with the stress corrected for the finite cutoff.", "caveats": ["Spin–orbit coupling, which is left out, may narrow this gap. In our tests on 207 iodides, pooled over methods from PBE and r²SCAN to hybrids and G₀W₀, it took 0.2 eV off the gap in the median, and up to 0.5."]}, "structure": {"cell": {"a": 7.039, "b": 7.629, "c": 10.406, "alpha": 108.72, "beta": 90.87, "gamma": 116.41}, "sites": [["Nb", "2i", 0.1079, 0.2248, 0.2246], ["I", "2i", 0.0769, 0.8118, 0.5548], ["I", "2i", 0.129, 0.608, 0.8504], ["I", "2i", 0.253, 0.1936, 0.9531], ["I", "2i", 0.3201, 0.0029, 0.2508], ["I", "2i", 0.4661, 0.5975, 0.3392]], "relaxed_in": "rVV10", "starting_structure": "a measured one from the Crystallography Open Database", "before_relaxation": {"space_group": "P-1", "cell": {"a": 6.977, "b": 7.591, "c": 10.322, "alpha": 109.07, "beta": 90.93, "gamma": 116.17}, "sites": [["Nb", "2i", 0.1066, 0.2243, 0.2242], ["I", "2i", 0.0781, 0.8134, 0.5585], ["I", "2i", 0.1271, 0.6116, 0.8508], ["I", "2i", 0.2483, 0.1893, 0.9545], ["I", "2i", 0.3154, 0.0051, 0.2512], ["I", "2i", 0.4618, 0.5921, 0.3364]]}}, "values": {"volume_Å3_per_atom": 38.8, "density_g_per_cm3": 5.19, "formation_energy_eV_per_atom": -0.427, "band_gap_eV": 0.59, "least_direct_gap_eV": 0.71, "magnetic_order": "none"}, "measured": ["Measured at an unlisted temperature: a = 6.977 Å, b = 7.591 Å, c = 10.322 Å, α = 109.07°, β = 90.93° and γ = 116.17° (Zeitschrift für Naturforschung B 35, 12, 1980; COD 7221145). The relaxed volume is 2.3% larger. In the measured cell, the relaxed fractional coordinates put every atom within 0.05 Å of its measured place."], "notes_on_the_results": {"notes": ["Relaxed NbI₅: space group P-1, 12 atoms in the primitive cell, 38.80 Å³ per atom, 5.19 g/cm³", "Neighbours: Nb has 6 I at 2.69 to 2.99 Å [NbI₆ octahedron, uneven bonds, angles 81 to 101°]. I1 has 1 Nb at 2.69 Å. I2 has 1 Nb at 2.74 Å. I3 has 2 Nb at 2.99 Å (99° apart). I4 has 1 Nb at 2.78 Å. I5 has 1 Nb at 2.69 Å.", "The strongest bonds, judged by their lengths, form separate Nb₂I₁₀ groups, and the shortest contact between those is I–I at 3.94 Å.", "Formation energy: −0.427 eV per atom, from bcc Nb (space group Im-3m) and solid I₂ (space group Cmce).", "Magnetism: no moments survive from a start with parallel spins.", "Band gap (rVV10): 0.59 eV, indirect, from Γ to a point near k = (0.33, 0.17, −0.34). The least direct gap is 0.71 eV, at a point near k = (0.03, −0.01, 0.08). Spin–orbit coupling, which is left out, may narrow this gap. In our tests on 207 iodides, pooled over methods from PBE and r²SCAN to hybrids and G₀W₀, it took 0.2 eV off the gap in the median, and up to 0.5. Here k is in the reciprocal axes of the conventional cell."]}, "run_times": {"this_calculation": ["VASP, rVV10 single point, 2 runs (12 atoms): 2.2 min (12 k-points, spin-polarised, light settings) and 6.3 min (64 k-points) on 16 vCPUs (AMD EPYC).", "The learned potential PET-OMat, finite-difference Hessian to precondition DFT's relaxation, 2 runs (12 atoms): 10 to 12 s each on 4 vCPUs (AMD EPYC).", "VASP, rVV10 relaxation, 2 runs (12 atoms): 16 min (24 k-points, 9 steps) and 26 min (60 k-points, 3 steps) on 16 vCPUs.", "VASP, rVV10 single point with band energies (12 atoms, 60 k-points, bands at 250 k-points): 7.7 min on 16 vCPUs (AMD EPYC).", "Together these used 16 vCPU-hours."]}}